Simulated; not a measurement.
{"step": "MoI2* + H* → MoI* + HI*", "face": "Mo(110)", "about": "Part of a network of reactions for the thermal atomic layer deposition of Mo on itself. The slab was cut from the crystal at rev-vdW-DF2's lattice (a = 3.149 Å), and is 6.7 Å thick, with its lowest 50% of atoms held. In rev-vdW-DF2's tests of this slab with Cl, CO and an adatom, a finer k-mesh than the energies' moved an energy of adsorption by up to 0.03 eV (1.5%), a wider cell (where the site was the same) by 0.02 eV (0.8%), and more held layers by 0.02 eV (0.9%), where the percentages are of those energies' mean size. ", "method": "Plane-wave PAW DFT in our DFT code. rev-vdW-DF2 made the structures and vibrations, from starts that learned potentials proposed, and r²SCAN+rVV10, optB88-vdW and RPBE are single points on those structures. optB88-vdW is close kin to rev-vdW-DF2, so their agreement shows little, and RPBE has no dispersion, so it binds large fragments too weakly. A star marks what is adsorbed. Each fragment is alone in its cell on a clean face, where a film that grows is crowded and rough. Energies are electronic, with no zero-point energy unless they say so. The slab is Mo100, with its lowest 50 atoms held, in a cell of 1.75 nm² by 22.5 Å, with a dipole correction. Its k-mesh is 2×2 shifted for structures and 3×3 for energies, which are extrapolated from a Gaussian smearing of 0.2 eV. Each energy had a search for lower electronic states. rev-vdW-DF2's also tested for a magnet, and the other methods have spin only where it found one. Wavenumbers are with the slab held still, so by the reduced mass the stretch of a bond to one of its atoms is too low, by up to about half where that atom is much the lighter. Reactants and products are each at their lowest found, and apart, from runs that aren't among those timed here. Atoms count as bonded within 1.22 times the sum of their covalent radii plus 0.1 Å, and hollows of different stacking aren't told apart.", "search": "The learned potential PET-MAD began 36 scans and 80 guesses with the bonds half made, and refined the lowest. DFT tried 1 of the lowest paths, and a lower one may exist. Moves between sites and conformers are taken to be faster than the step. One calculator jumped between all these structures, which is the likely cause of any warning on its trajectory's energy.", "known_errors": ["Against 15 barriers of small molecules on Ru, Rh, Ir and NiAl, derived from measurements (three are those of functionals that match molecular beams, one of them RPBE), the mean absolute error was 0.41 eV (46% of the mean size) in rev-vdW-DF2, 0.50 (55%) in r²SCAN+rVV10, 0.35 (39%) in optB88-vdW and 0.16 (18%) in RPBE. On average rev-vdW-DF2 put the 7 from the gas 0.56 eV (77%) too low, the 5 splittings on the surface 0.29 eV (31%) too low and the 3 recombinations 0.28 eV (22%) too high. In rev-vdW-DF2, 29 differences between them of over 0.2 eV (0.87 on average) were 58% off, and 86% had the right sign. So rev-vdW-DF2 missed our pass mark (0.2 eV and 25%, with differences under 50% off and 85% right in sign). RPBE met it. Trends between faces are barely tested. No measured case had a halogen, a precursor or a large ligand, or was on Mo or a silicide.", "In all 26 whole reactions that were checked against tabulated enthalpies (of metal halides, carbonyls and RuO₄), all four methods put the way from the gaseous precursor to the film too far uphill, by a mean 1.6 to 1.9 eV a molecule (47% to 57% of the mean size). Their spread doesn't show this error, and how it's shared among the steps is unknown.", "A random 162 steps were searched again on PET-MAD alone, about three times as hard and from another seed. In rev-vdW-DF2 its top was over 0.1 eV lower (about 14% of a typical barrier) in 24, and that much higher in 11. Only 10 of the lower ones were converged saddles that lead to the products, and those were at most 0.5 eV lower.", "As a test of the program alone, VASP made r²SCAN+rVV10 single points on the same structures for 1099 steps of smaller fragments without spin. Its barriers differed from our DFT code's by a mean 0.004 eV (0.6% of their mean size), and by at most 0.03."], "outcome": "On the lowest proposed path DFT found no saddle, and its products relaxed straight back to the reactants. The path may rise further, so the barrier is a lower bound for it. The top is no stationary point: DFT relaxed it with its reacting coordinates held where PET-MAD's path was highest, and with springs on any other bond within the adsorbate that was about to part.", "reaction_energy_eV": {"rev-vdW-DF2": 2.37, "r²SCAN+rVV10": 2.58, "optB88-vdW": 2.36, "RPBE": 2.27, "range": "0.31 eV, 13% of their mean size (0.22 eV without RPBE)", "signs": "agree"}, "in_rev-vdW-DF2": {"apart": {"MoI2*": "Mo to 4 Mo; I to 3 Mo (×2)", "H*": "H to 3 Mo", "MoI*": "Mo to 4 Mo; I to 3 Mo", "HI*": "I to 2 Mo"}, "along_the_path": {"before": {"eV_against_the_top_on_the_structures_mesh": -1.76, "parting_Mo1–I3_Å": 3.26, "forming_I3–H4_Å": 3.13, "bonded": "Mo to 4 Mo; I to 3 Mo (×2); H to 3 Mo"}, "top": {"eV_against_the_top_on_the_structures_mesh": 0.0, "parting_Mo1–I3_Å": 4.74, "forming_I3–H4_Å": 1.75, "bonded": "Mo to 4 Mo; I to 3 Mo (×2); H to 3 Mo"}}, "at_the_top": {"bonds_to_the_slab_Å": {"Mo1–Mo(s)": [2.39, 2.4, 2.7, 2.9], "I2–Mo(s)": [2.88, 2.88, 2.91], "I3–Mo(s)": [2.78, 2.87, 3.03], "H4–Mo(s)": [2.06, 2.11, 2.17]}, "own_bonds_Å": {"Mo1–I2": 3.27, "I3–H4": 1.75}, "bader_charge_e": -0.94, "bader_charges_e": {"Mo1": -0.04, "I2": -0.41, "I3": -0.19, "H4": -0.3}, "work_function_eV": {"clean": 4.84, "with_it": 4.38}, "d_band_centre_of_the_bonded_atoms_when_clean_eV": -0.2, "largest_move_of_a_slab_atom_Å": 0.14, "wavenumbers_cm-1": "385i 64i 50 59 65 89 105 111 131 228 370 1423"}}, "notes": ["Whatever has over nine atoms other than H, or touched its own image, is in a wider cell than the rest. Each energy is taken against its own cell's clean slab.", "In rev-vdW-DF2, r²SCAN+rVV10, optB88-vdW, RPBE the top lies below the reactants or the products, so the barrier is only the rise to the higher of those."], "run_times": ["a search for a fragment's poses with the learned potential PET-MAD (103 atoms): 373 s on 16 vCPUs (AMD EPYC).", "a search for a step's saddles with the learned potential PET-MAD (104 atoms): 633 s on 16 vCPUs (Intel Xeon).", "rev-vdW-DF2 search for a saddle and its ends in our DFT code, with the learned potential PET-MAD choosing the steps (104 atoms): 2,490 s on 16 vCPUs (Intel Xeon).", "rev-vdW-DF2 relaxation of a slab in our DFT code (100 atoms): 112 s on 16 vCPUs (AMD EPYC).", "rev-vdW-DF2 single point on a slab in our DFT code, with a search for lower electronic states, 3 runs (100 to 104 atoms): 68 to 989 s each on 16 vCPUs (AMD EPYC).", "r²SCAN+rVV10 single point on a slab in our DFT code, with a search for lower electronic states, 2 runs (100 to 104 atoms): 248 to 467 s each on 16 vCPUs (AMD EPYC).", "optB88-vdW single point on a slab in our DFT code, with a search for lower electronic states, 2 runs (100 to 104 atoms): 147 to 266 s each on 16 vCPUs (AMD EPYC, Intel Xeon).", "RPBE single point on a slab in our DFT code, with a search for lower electronic states, 2 runs (100 to 104 atoms): 85 to 174 s each on 16 vCPUs (AMD EPYC, Intel Xeon).", "rev-vdW-DF2 force constants of an adsorbate by finite differences in our DFT code (104 atoms): 672 s on 16 vCPUs (AMD EPYC)."]}